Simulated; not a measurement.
{"formula": "Sc3Ni2Zn3", "space_group": "P-62m", "property": "optical response and colour of a metal", "method": {"name": "r²SCAN", "program": "dft", "known_error": "In our tests on 21 metals, its reflectance near 633 nm missed the measured one by 4 percentage points in the median, but by 19 to 28 in copper, TiN and AuAl₂, and in an earlier test by 38 in VN."}, "notes": ["The spectrum is that of independent particles, without local fields or spin–orbit coupling. The free electrons' damping isn't calculated, but taken as 0.1 eV. The transitions between bands are smeared by 0.1 eV, and their lifetimes, which would smooth peaks and dips, are left out.", "A reflectance is a flat surface's at normal incidence, and the colour is that of its mirror reflection in daylight. They and ε are means over polarisations. The film is free-standing and has that mean ε, and the sunlight is AM1.5G. The sphere is far smaller than the wavelength, and a value for a range is a mean over photon energy. The dip is the lowest clear local minimum from 390 to 750 nm, and its place is only rough.", "The lowest plasmon is taken as the first energy at which ε₁ rises through zero with an ε₂ under 2, or under 5 if that zero is sharp. The strongest peak of energy loss can lie far higher. Over 8 eV ε₁ often grazes zero, so the plasmon can be many eV wide, and another zero could have counted. Its energy hasn't been tested against measurement."], "structure": {"cell": {"a": 6.737, "c": 3.35}, "sites": [["Sc", "3f", 0.4157, 0, 0], ["Ni", "2d", "1/3", "2/3", 0.5], ["Zn", "3g", 0.7686, 0, 0.5]], "relaxed_in": "r²SCAN", "starting_structure": "a calculated one from the Alexandria database"}, "values": {"unscreened_plasma_energy_of_free_electrons_eV": 3.74, "least_unscreened_plasma_energy_over_polarisations_eV": 2.93, "polarisation_of_plasmon_and_onset": "along c", "lowest_plasmon_eV": 13.56, "interband_onset_eV": null, "reflectance_percent": {"450 nm": 53, "550 nm": 54, "633 nm": 59, "650 nm": 61}, "permittivity_at_633_nm": {"ε1": -5.7, "ε2": 14}, "dip_in_reflectance": {"wavelength_nm": 420, "reflectance_percent": 51}, "interband_ε2": {"0.5 eV": 118, "0.75 eV": 85, "1 eV": 41, "1.25 eV": 25, "1.5 eV": 20, "2 eV": 14, "3 eV": 12, "5 eV": 5.7}, "plasmonic_quality_−ε1/ε2_at_633_nm": 0.4, "colour_CIELAB": {"L*": 79, "a*": 2, "b*": 2, "C*": 3}, "sunlight_absorbed_by_an_opaque_piece_percent": 35, "daylight_through_a_10_nm_film_percent": 29, "width_of_hyperbolic_range_eV": 0.0, "absorption_of_a_small_sphere_in_water_um2_per_um3": {"400 to 700 nm": 19, "700 to 1350 nm": 4.9}, "mean_interband_ε2_from_800_to_2500_nm": 52}, "ground_state": {"method": "r²SCAN", "program": "dft", "energy_above_hull_meV_per_atom": 45, "magnetic_order": "none"}, "notes_on_the_results": {"notes": ["The free electrons' plasma energy is 3.74 eV (2.9 across c and 5.0 along c). The plasmon is given for light polarised along c, where the crystal conducts best. That polarisation's ε₁ first rises through zero at 2.86 eV, but with an ε₂ of 11 that is too damped to count as a plasmon. The lowest zero that is sharp, or has little loss, is the plasmon at 13.56 eV.", "Up to 8 eV, the mean ε₂ of the transitions between bands has a local peak of 7.2 at 5.4 eV. For light polarised along c, the ε₂ of the transitions between bands is already over 1 at 0.3 eV, the lowest energy that is looked at, so no onset is given. A clear window, in which it stays under 1 just above the plasmon, is looked for only where the plasmon lies under 5 eV.", "At 633 nm, depending on the polarisation, it reflects 56% across c and 64% along c, a contrast of 7 points by the unrounded values.", "Between 0.5 and 5 eV, a small sphere of it in water absorbs with its most prominent peak at 4.52 eV, where its cross-section for each volume is 87 μm² per μm³ and ε is −2.3 + 4.6i for the polarisation that absorbs most. The sphere's plasmon needs ε₁ near −3.5 and a small ε₂.", "From 4.97 eV to 5.33 eV, ε₁ is negative for one polarisation and positive for another, and that is the widest of several such stretches. But to count as hyperbolic it has to be larger in size than ε₂ in both, and no such range is 0.05 eV wide. Within that stretch it comes nearest at 5.20 eV, where ε is 1.0 + 6.4i across c and −3.6 + 5.7i along c."]}, "run_times": {"this_property": ["r²SCAN single point with independent-particle optics (8 atoms, 637 k-points, 120 bands, k·p interpolation between the k-points): 81 s on 4 vCPUs (AMD EPYC)."]}}